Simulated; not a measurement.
{"formula": "C19H18O", "space_group": "C2", "property": "effective masses", "method": {"name": "r²SCAN+rVV10 without spin–orbit coupling or phonons, as the bare bands' conductivity masses, averaged over each edge's carriers at 300 K", "program": "The DFT code and BoltzTraP2 26.3.1"}, "notes": ["A carrier's mass is the harmonic mean over directions.", "The distance to the next band is the least at one k-point, among the states within 0.1 eV of the edge.", "Coordinates of k are in the reciprocal axes of the conventional cell.", "The remaining notes are on the crystal's structure and ground state.", "In a crystal of molecules, the gap in r²SCAN+rVV10 was typically 35 to 45% narrower than by G₀W₀ in our tests."], "caution": "The crystal's structure or ground state is in some doubt; see the notes after the results.", "structure": {"cell": {"a": 10.397, "b": 6.24, "c": 10.468, "beta": 100.61}, "sites": [["C", "2a", 0, 0, 0], ["C", "4c", 0.0855, 0.6939, 0.1358], ["C", "4c", 0.1166, 0.4251, 0.3092], ["C", "4c", 0.1103, 0.8828, 0.0814], ["C", "4c", 0.1135, 0.928, 0.6693], ["C", "4c", 0.1732, 0.5629, 0.2287], ["C", "4c", 0.1933, 0.296, 0.4007], ["C", "4c", 0.1711, 0.7973, 0.5882], ["C", "4c", 0.19, 0.0602, 0.7596], ["C", "4c", 0.2375, 0.0006, 0.1112], ["H", "4c", 0.0108, 0.4221, 0.2993], ["H", "4c", 0.014, 0.6343, 0.8862], ["H", "4c", 0.0082, 0.9264, 0.6635], ["H", "4c", 0.1482, 0.193, 0.4633], ["H", "4c", 0.112, 0.6939, 0.5175], ["H", "4c", 0.1434, 0.1558, 0.8242], ["H", "4c", 0.2206, 0.1711, 0.0937], ["H", "4c", 0.1947, 0.4447, 0.9503], ["H", "4c", 0.2152, 0.4786, 0.7877], ["O", "2a", 0, 0.1979, 0]], "relaxed_in": "r²SCAN+rVV10", "starting_structure": "a measured one from the Crystallography Open Database"}, "values": {"electron_mass_mₑ": 7.6, "electron_masses_by_direction_mₑ": {"along a": 5.5, "along b": 8.1, "normal to the ab plane": 11}, "electron_density_of_states_mass_mₑ": 7.1, "effective_density_of_conduction_states_at_300_K_per_cm3": 4.7e+20, "conduction_bottom_at": "zone-boundary point k = (1, 0, 0)", "distance_to_the_next_conduction_band_eV": 0.81, "hole_mass_mₑ": 6.0, "hole_masses_by_direction_mₑ": {"at 8° from the normal to the ab plane": 3.3, "along b": 7.1, "at 8° from a": 16}, "hole_density_of_states_mass_mₑ": 7.5, "effective_density_of_valence_states_at_300_K_per_cm3": 5.1e+20, "valence_top_at": "zone-boundary point k = (1, 0, 0)", "distance_to_the_next_valence_band_eV": 0.09}, "ground_state": {"method": "r²SCAN+rVV10", "program": "dft", "energy_above_hull_meV_per_atom": 167, "magnetic_order": "none"}, "notes_on_the_results": {"notes": ["The remaining notes are on the crystal's structure and ground state.", "The crystal's relaxation moved far from the starting structure.", "Its volume ends 8% smaller than in the measured structure from which it began. The calculation leaves out thermal and zero-point expansion."], "on_the_method": {"known_error": "We have no test on crystals of molecules or on bands as narrow as its electrons' and holes', whose masses depend strongly on the functional, and whose real carriers often hop as small polarons."}}, "run_times": {"this_property": ["r²SCAN+rVV10 single point with band energies, 5 runs (38 atoms, 30 k-points): from 7 s (bands at 1 k-point) to 33 s (bands at 320 k-points) on 16 vCPUs (AMD EPYC), summing to 1.9 min.", "BoltzTraP2, band interpolation and Boltzmann transport (38 atoms, 4 bands, 270 irreducible k-points): 3 s on 4 vCPUs (AMD EPYC).", "Together these used 30 vCPU-minutes."]}}